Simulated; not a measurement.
{"material": "amorphous Ca₀.₆Si₀.₄O₁.₄ on GaN", "family": "amorphous insulators on GaN and silicon carbide", "design": {"channel": "GaN", "host": "Ca", "guest": "Si", "share": 0.4, "nitrogen": 0}, "what": "band alignment of amorphous Ca₀.₆Si₀.₄O₁.₄ on GaN(0001)", "method": "The line-up is the mean of 10 stacks in r²SCAN, and the insulator's edges are the median of 6 vibrating cells in dielectric-dependent PBE0. All were quenched with the learned potential PET-MAD. The channel's edges are HSE06's, with spin–orbit coupling. The code is our DFT code, but for the channel's lattice and spin–orbit shift and the permittivity, which are VASP's. The interfaces are abrupt, with no interlayer. A stack has a gap if r²SCAN gives it over 0.3 eV at its one k-point. The others are averaged in, and the barriers are unsound if they are the majority. The optical permittivity is from r²SCAN in VASP.", "check_against_measurements": {"summary": "Barriers for holes were compared with 18 photoemission values from three groups, mostly of simple oxides on GaN. A change of insulator within one group's values was 0.63 eV off, against 1.03 eV for predicting no change, but among the metal oxides alone it was hardly better than predicting no change. Barriers for electrons failed the same check (1.6 eV off, no better than no change), and oxynitrides, the interface's own dipole and the other properties are unchecked.", "properties": {"barrier for holes": {"bar": "missed, with an error in a change of 0.63 eV, where 0.5 was allowed and predicting no change gives 1.03", "least_change_taken_as_resolved": "0.65 eV"}}, "failed": {"barrier for electrons": "an error in a change of 1.63 eV, against a bar of 0.50 and 1.60 for predicting no change"}}, "known_limit": "Against 12 measured cases on GaN and SiC, ten of this method's conduction edges were within about 0.8 eV, as often high as low. MgO's was about 3 eV too low, and that of an oxide of Al and Ti 1.5 eV too high. So a change in the barrier for electrons between insulators was no better than predicting none.", "caveats": ["By our own rule, a cell is partly crystallised if its cations' strongest Bragg peak is over half a perfect crystal's. Glassy ones have 0.15 to 0.4 of it, and some lie between.", "The hybrid's gaps of these glasses can miss those of real films by about 2 eV either way. Silica's is 9.9 eV against a measured 8.9 (Afanas'ev and Stesmans, 2000), and MgO's barriers on GaN are 2.3 eV for holes and 0.1 for electrons, against a measured 1.2 and 2.8 (Supardan and colleagues, 2019)."], "percent_of_stacks_with_a_gap": 100.0, "channel_gap_ev": 3.154, "values": {"electron_barrier_ev": 2.46, "hole_barrier_ev": 1.161, "insulator_gap_ev": 6.775, "density_g_cm3": 2.735, "optical_permittivity": 2.666}, "standard_errors_of_sampling": {"electron_barrier_ev": 0.277, "hole_barrier_ev": 0.269, "insulator_gap_ev": 0.221, "density_g_cm3": 0.039, "optical_permittivity": 0.027}, "partly_crystallised_but_counted_with_the_rest": {"stacks": "0 of 10", "cells_of_the_glass": "0 of 6"}, "definitions": "The barrier for holes is the channel's valence edge less the insulator's, and that for electrons is the insulator's conduction edge less the channel's. By our own rule, the glass's valence edge passes over one filled level for every 20 anions, which in oxides usually puts it 0.2 to 0.7 eV under the highest, and with nitrogen can put it further. Its conduction edge passes over up to as many empty levels that are spread over fewer than ten atoms.", "run_times": ["r²SCAN and HSE06 on the channel's crystal in our DFT code (4 atoms): 11 s on 16 vCPUs (Intel Xeon).", "melt, quench and vibrations of the glass with PET-MAD, 6 runs (113 atoms): 1,828 to 2,548 s each on 4 vCPUs (AMD EPYC).", "r²SCAN relaxation of the glass in our DFT code, 6 runs (113 atoms): 233 to 663 s each on 16 vCPUs (AMD EPYC, Intel Xeon).", "levels of the glass in our DFT code, once with HSE06 and twice with dielectric-dependent PBE0, 6 runs (113 atoms): 206 to 513 s each on 16 vCPUs (AMD EPYC, Intel Xeon).", "melt and quench of the insulator on the channel with PET-MAD, 10 runs (297 atoms): 826 to 1,990 s each on 16 vCPUs (AMD EPYC, Intel Xeon).", "r²SCAN relaxation of the stack in our DFT code, 10 runs (387 atoms): 422 to 897 s each on 16 vCPUs (Intel Xeon)."]}